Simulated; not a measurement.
{"material": "ScRe₂ on AlN(10-10)", "family": "contacts to nitride semiconductors", "design": {"semiconductor": "AlN", "face": "(10-10)", "contact": "ScRe2"}, "name": "ScRe₂ on AlN(10-10)", "semiconductor": "AlN", "semiconductor_face": "(10-10)", "contact": "ScRe2", "contact_structure": "relaxed from COD 1522214", "contact_space_group": "P6_3/mmc", "spin": "none, so any magnetic order is left out", "terminating_element": null, "segregated_element": null, "method": "Periodic cells of alternating semiconductor and contact, each with two interfaces and its own orientation of the contact, which takes the strain. The learned potential PET-MAD chose each cell's endings and arrangement. Our DFT code then relaxed all but the semiconductor's middle in r²SCAN (PAW, 480 eV). A barrier joins r²SCAN's Fermi level to the bulk's HSE06 band edges through the electrostatic potential in that middle, with spin–orbit coupling in the valence edge. It and the interface energy are means of the cell's two interfaces. The interface energy is against the bulk semiconductor and the strained contact, whose strain energy is the learned potential's, at the chemical potentials given, which are in the middle of any range that is left free, and against the pure element for any added atoms. That with no reservoir has each cell at the potentials that favour it least, of those that the two crystals allow. A relaxation has settled once its forces are under 0.12 eV/Å and the next step promises under 0.03 eV, or once they are under 0.35 eV/Å and two steps have gained under 0.03 eV.", "check_against_measurements": {"summary": "This method failed its comparison with measurements on such contacts. Against published electron barriers of 13 contacts on GaN and AlN, it was 1.16 eV off (root mean square), though studies of n-type and p-type layers differ by more than that among themselves. Within one study, the difference between two contacts was 1.00 eV off, which is worse than the 0.42 eV of predicting none. AlGaN₂, BN, most compounds and interface energies are unchecked. That comparison came before the search was made to favour stoichiometric faces, and a rerun of most of its cases was still worse than predicting none. The calculated gaps of GaN and AlN are 3.15 and 5.61 eV, against a measured 3.43 (Liu et al., MRS Proceedings) and 6.02 (Physical Review B 82, 075208, 2010). So these values are this method's, and aren't known to be a real contact's.", "properties": {}}, "notes": ["with one cell, the barrier is that of the arrangement found, and another search could give a different one", "every interface is clean and at 0 K; the search lets the outer 3 to 4 Å of each crystal mix, which for a reactive metal can take up most or all of the contact, as that may be only 11 Å thick", "the search is short and can miss the lowest arrangement, and the barriers have no image lowering or band bending", "the k-mesh is shifted to leave out the zone's centre, so states at a band's very edge aren't sampled; a negative barrier means that the Fermi level lies in the band, and its size is rough", "VASP supplied the band edges' small steps from the k-mesh to the true extrema, and the spin–orbit shift", "in choosing the cells, any more or less N than a stoichiometric face has was priced at whichever end of the semiconductor's range of chemical potentials favours it least"], "electron_barrier_eV": 2.66, "hole_barrier_eV": 2.95, "hse06_band_gap_eV": 5.61, "interface_energy_J_per_m2": 2.4, "interface_energy_with_no_reservoir_J_per_m2": 2.7, "values_are": "means over the cells", "cells_without_a_result": 0, "barrier_standard_error_eV": 0.27, "barrier_standard_error_is": "from the 0.27 eV by which such a contact's cells usually scatter", "chemical_potentials_against_the_elements_eV": {"Al": -1.63, "N": -1.63, "Sc": -0.59, "Re": -0.3}, "cells": [{"contact_face": "(0001)", "contact_strains_percent": [2.2, -5.5], "area_angstrom2": 46.3, "formula": "Al54N54Re34Sc20", "electron_barrier_eV": 2.66, "hole_barrier_eV": 2.95, "interface_energy_J_per_m2": 2.4, "k_mesh": [6, 4, 1], "largest_force_eV_per_angstrom": 0.078, "relaxation_settled": true, "thickest_mixed_layer_angstrom": 0.0, "contact_atoms": 54, "contact_atoms_over_3.6_angstrom_from_the_semiconductors": 42, "structure_from_the_learned_potential": {"lattice_angstrom": [[0.0, 4.974, 0.0], [-9.318, 0.0, 0.0], [-3.099, 0.018, 44.295]], "species": ["Re", "Re", "Re", "Re", "Re", "Re", "Sc", "Sc", "Re", "Re", "Sc", "Sc", "N", "N", "Al", "Al", "Al", "N", "N", "Al", "Al", "Al", "N", "N", "Al", "N", "N", "N", "Al", "Al", "N", "N", "N", "Al", "Al", "Al", "Al", "N", "Al", "N", "Al", "N", "Al", "N", "Al", "N", "Al", "N", "Al", "N", "Al", "N", "Al", "N", "Al", "N", "Al", "N", "Al", "N", "Al", "N", "Al", "N", "Al", "N", "Al", "N", "Al", "N", "Al", "N", "Al", "N", "Al", "N", "Al", "N", "Al", "N", "Al", "N", "Al", "N", "Al", "N", "Al", "N", "Al", "N", "Al", "N", "Al", "N", "Al", "N", "Al", "Al", "Al", "N", "N", "N", "Al", "Al", "N", "N", "N", "Al", "N", "N", "Al", "Al", "Al", "N", "N", "Al", "Al", "Al", "N", "N", "Sc", "Sc", "Re", "Re", "Sc", "Sc", "Re", "Re", "Re", "Re", "Re", "Re", "Sc", "Sc", "Re", "Re", "Sc", "Sc", "Re", "Re", "Re", "Re", "Re", "Re", "Sc", "Sc", "Re", "Re", "Sc", "Sc", "Re", "Re", "Re", "Re", "Re", "Re", "Sc", "Sc", "Re", "Re", "Sc", "Sc"], "cartesian_positions_angstrom": [[-5.45, 2.173, -15.636], [-7.734, 3.36, -15.617], [-0.797, 2.22, -15.553], [-5.468, 4.611, -15.549], [-0.847, 4.748, -15.559], [-3.063, 1.013, -15.516], [-7.816, 0.784, -14.015], [-3.13, 3.51, -13.766], [-4.654, 0.729, -13.426], [-9.246, 3.498, -13.375], [-6.21, 3.118, -13.075], [-1.495, 1.207, -12.969], [-3.097, 3.003, -11.32], [-0.016, 3.011, -11.27], [-3.208, 4.867, -11.215], [-9.229, 4.883, -11.142], [-6.197, 0.066, -11.144], [-6.22, 3.155, -11.046], [-1.562, 0.583, -10.458], [-1.583, 2.505, -10.338], [-4.633, 2.5, -10.317], [-7.776, 2.49, -10.298], [-4.648, 0.621, -10.273], [-7.76, 0.612, -10.267], [-1.558, 4.983, -8.544], [-1.555, 3.082, -8.56], [-4.639, 3.082, -8.515], [-7.787, 3.082, -8.51], [-4.659, 4.972, -8.477], [-7.761, 4.972, -8.468], [-0.02, 0.596, -7.64], [-3.09, 0.598, -7.638], [-6.21, 0.601, -7.61], [-6.21, 2.5, -7.62], [-3.101, 2.496, -7.615], [-0.01, 2.495, -7.615], [-6.211, 0.011, -5.809], [-6.212, 3.088, -5.836], [-3.101, 0.013, -5.82], [-3.102, 3.088, -5.837], [-0.005, 0.012, -5.821], [-0.005, 3.087, -5.837], [-7.765, 2.501, -4.931], [-7.765, 0.602, -4.931], [-4.659, 2.501, -4.931], [-4.659, 0.602, -4.931], [-1.553, 2.501, -4.931], [-1.553, 0.602, -4.931], [-4.659, 0.014, -3.138], [-4.659, 3.089, -3.138], [-1.553, 0.014, -3.138], [-1.553, 3.089, -3.138], [-7.765, 0.014, -3.138], [-7.765, 3.089, -3.138], [-6.212, 2.501, -2.242], [-6.212, 0.602, -2.242], [-3.106, 2.501, -2.242], [-3.106, 0.602, -2.242], [0.0, 2.501, -2.242], [0.0, 0.602, -2.242], [-3.106, 0.014, -0.448], [-3.106, 3.089, -0.448], [0.0, 0.014, -0.448], [0.0, 3.089, -0.448], [-6.212, 0.014, -0.448], [-6.212, 3.089, -0.448], [-4.659, 2.501, 0.448], [-4.659, 0.602, 0.448], [-1.553, 2.501, 0.448], [-1.553, 0.602, 0.448], [-7.765, 2.501, 0.448], [-7.765, 0.602, 0.448], [-1.553, 0.014, 2.242], [-1.553, 3.089, 2.242], [-7.765, 0.014, 2.242], [-7.765, 3.089, 2.242], [-4.659, 0.014, 2.242], [-4.659, 3.089, 2.242], [-3.106, 2.501, 3.138], [-3.106, 0.602, 3.138], [0.0, 2.501, 3.138], [0.0, 0.602, 3.138], [-6.212, 2.501, 3.138], [-6.212, 0.602, 3.138], [0.0, 0.014, 4.931], [0.0, 3.089, 4.931], [-6.212, 0.014, 4.931], [-6.212, 3.089, 4.931], [-3.106, 0.014, 4.931], [-3.106, 3.089, 4.931], [-1.554, 2.499, 5.81], [-1.554, 0.602, 5.836], [-7.759, 2.5, 5.82], [-7.761, 0.602, 5.836], [-4.663, 2.501, 5.821], [-4.663, 0.602, 5.837], [-7.755, 4.984, 7.614], [-4.663, 4.985, 7.615], [-1.554, 4.988, 7.62], [-1.556, 3.089, 7.611], [-4.674, 3.087, 7.639], [-7.745, 3.086, 7.638], [-0.002, 2.487, 8.466], [-3.106, 2.487, 8.479], [-9.295, 0.597, 8.51], [-3.126, 0.597, 8.517], [-6.211, 0.598, 8.559], [-6.207, 2.5, 8.544], [-9.32, 3.1, 10.263], [-3.117, 3.107, 10.278], [-9.304, 4.978, 10.298], [-3.132, 4.987, 10.318], [-6.182, 4.994, 10.334], [-6.204, 3.072, 10.455], [-1.545, 0.668, 11.046], [-1.563, 2.554, 11.141], [-7.854, 2.4, 11.144], [-4.562, 2.381, 11.213], [-7.748, 0.527, 11.275], [-4.671, 0.516, 11.322], [-6.268, 3.714, 12.956], [-1.548, 0.636, 13.076], [-7.832, 1.025, 13.378], [-3.113, 3.231, 13.416], [-4.632, 1.042, 13.773], [-9.259, 3.278, 14.016], [-4.698, 3.511, 15.516], [-6.907, 2.276, 15.561], [-6.961, 4.72, 15.549], [-2.285, 2.138, 15.548], [-0.025, 0.885, 15.62], [-2.314, 4.672, 15.633], [-4.641, 1.0, 17.195], [-9.286, 3.412, 17.261], [-3.109, 3.448, 17.757], [-7.757, 0.963, 17.765], [-1.566, 0.951, 18.31], [-6.208, 3.465, 18.284], [-3.916, 2.184, 19.947], [-8.575, 4.66, 19.97], [-6.153, 0.974, 19.955], [-1.495, 3.448, 19.968], [-3.913, 4.73, 19.962], [-8.561, 2.233, 19.969], [-1.561, 0.958, 21.62], [-6.214, 3.455, 21.616], [-3.104, 3.448, 22.142], [-7.756, 0.962, 22.151], [-4.647, 0.964, 22.677], [-9.301, 3.442, 22.674], [-2.287, 2.168, 24.323], [-6.949, 4.665, 24.345], [-0.053, 0.954, 24.33], [-4.712, 3.454, 24.343], [-2.3, 4.716, 24.331], [-6.948, 2.238, 24.339], [-4.654, 0.978, 26.013], [-9.295, 3.437, 25.989], [-3.108, 3.452, 26.521], [-7.752, 0.963, 26.53], [-1.571, 0.929, 27.036], [-6.217, 3.49, 27.106]]}, "structure_relaxed_in_r2scan": {"lattice_angstrom": [[0.0, 4.974, 0.0], [-9.318, 0.0, 0.0], [-3.119, -0.009, 44.302]], "species": ["Re", "Re", "Re", "Re", "Re", "Re", "Sc", "Sc", "Re", "Re", "Sc", "Sc", "N", "N", "Al", "Al", "Al", "N", "N", "Al", "Al", "Al", "N", "N", "Al", "N", "N", "N", "Al", "Al", "N", "N", "N", "Al", "Al", "Al", "Al", "N", "Al", "N", "Al", "N", "Al", "N", "Al", "N", "Al", "N", "Al", "N", "Al", "N", "Al", "N", "Al", "N", "Al", "N", "Al", "N", "Al", "N", "Al", "N", "Al", "N", "Al", "N", "Al", "N", "Al", "N", "Al", "N", "Al", "N", "Al", "N", "Al", "N", "Al", "N", "Al", "N", "Al", "N", "Al", "N", "Al", "N", "Al", "N", "Al", "N", "Al", "N", "Al", "Al", "Al", "N", "N", "N", "Al", "Al", "N", "N", "N", "Al", "N", "N", "Al", "Al", "Al", "N", "N", "Al", "Al", "Al", "N", "N", "Sc", "Sc", "Re", "Re", "Sc", "Sc", "Re", "Re", "Re", "Re", "Re", "Re", "Sc", "Sc", "Re", "Re", "Sc", "Sc", "Re", "Re", "Re", "Re", "Re", "Re", "Sc", "Sc", "Re", "Re", "Sc", "Sc", "Re", "Re", "Re", "Re", "Re", "Re", "Sc", "Sc", "Re", "Re", "Sc", "Sc"], "cartesian_positions_angstrom": [[-5.46, 2.222, -15.669], [-7.746, 3.405, -15.659], [-0.808, 2.245, -15.586], [-5.474, 4.648, -15.62], [-0.838, 4.771, -15.598], [-3.051, 1.029, -15.598], [-7.822, 0.837, -14.074], [-3.156, 3.543, -13.867], [-4.655, 0.793, -13.518], [-9.228, 3.562, -13.439], [-6.224, 3.2, -13.103], [-1.492, 1.28, -12.957], [-3.091, 3.024, -11.318], [-0.01, 3.02, -11.257], [-3.255, 4.893, -11.259], [-9.218, 4.897, -11.175], [-6.182, 0.091, -11.156], [-6.211, 3.151, -11.062], [-1.57, 0.592, -10.468], [-1.578, 2.52, -10.348], [-4.624, 2.503, -10.331], [-7.775, 2.494, -10.312], [-4.651, 0.629, -10.226], [-7.752, 0.618, -10.255], [-1.562, 4.993, -8.584], [-1.556, 3.089, -8.554], [-4.64, 3.09, -8.508], [-7.78, 3.088, -8.504], [-4.658, 4.978, -8.474], [-7.758, 4.979, -8.486], [-0.023, 0.6, -7.645], [-3.083, 0.602, -7.63], [-6.212, 0.603, -7.597], [-6.208, 2.502, -7.628], [-3.1, 2.501, -7.625], [-0.008, 2.501, -7.629], [-6.212, 0.011, -5.815], [-6.211, 3.089, -5.827], [-3.099, 0.014, -5.831], [-3.102, 3.089, -5.83], [-0.007, 0.015, -5.838], [-0.005, 3.088, -5.833], [-7.765, 2.501, -4.931], [-7.765, 0.602, -4.931], [-4.659, 2.501, -4.931], [-4.659, 0.602, -4.931], [-1.553, 2.501, -4.931], [-1.553, 0.602, -4.931], [-4.659, 0.014, -3.138], [-4.659, 3.089, -3.138], [-1.553, 0.014, -3.138], [-1.553, 3.089, -3.138], [-7.765, 0.014, -3.138], [-7.765, 3.089, -3.138], [-6.212, 2.501, -2.242], [-6.212, 0.602, -2.242], [-3.106, 2.501, -2.242], [-3.106, 0.602, -2.242], [0.0, 2.501, -2.242], [0.0, 0.602, -2.242], [-3.106, 0.014, -0.448], [-3.106, 3.089, -0.448], [0.0, 0.014, -0.448], [0.0, 3.089, -0.448], [-6.212, 0.014, -0.448], [-6.212, 3.089, -0.448], [-4.659, 2.501, 0.448], [-4.659, 0.602, 0.448], [-1.553, 2.501, 0.448], [-1.553, 0.602, 0.448], [-7.765, 2.501, 0.448], [-7.765, 0.602, 0.448], [-1.553, 0.014, 2.242], [-1.553, 3.089, 2.242], [-7.765, 0.014, 2.242], [-7.765, 3.089, 2.242], [-4.659, 0.014, 2.242], [-4.659, 3.089, 2.242], [-3.106, 2.501, 3.138], [-3.106, 0.602, 3.138], [0.0, 2.501, 3.138], [0.0, 0.602, 3.138], [-6.212, 2.501, 3.138], [-6.212, 0.602, 3.138], [0.0, 0.014, 4.931], [0.0, 3.089, 4.931], [-6.212, 0.014, 4.931], [-6.212, 3.089, 4.931], [-3.106, 0.014, 4.931], [-3.106, 3.089, 4.931], [-1.553, 2.497, 5.815], [-1.553, 0.602, 5.827], [-7.758, 2.502, 5.837], [-7.76, 0.601, 5.832], [-4.666, 2.5, 5.83], [-4.663, 0.602, 5.83], [-7.756, 4.985, 7.628], [-4.664, 4.986, 7.624], [-1.556, 4.987, 7.628], [-1.552, 3.088, 7.597], [-4.681, 3.087, 7.63], [-7.741, 3.085, 7.644], [-0.006, 2.489, 8.486], [-3.106, 2.488, 8.473], [-9.302, 0.598, 8.503], [-3.125, 0.601, 8.508], [-6.209, 0.599, 8.553], [-6.202, 2.503, 8.582], [-9.329, 3.1, 10.254], [-3.113, 3.112, 10.226], [-9.307, 4.976, 10.311], [-3.14, 4.986, 10.33], [-6.186, 5.002, 10.346], [-6.194, 3.075, 10.465], [-1.552, 0.66, 11.061], [-1.582, 2.574, 11.154], [-7.864, 2.405, 11.174], [-4.51, 2.402, 11.257], [-7.753, 0.526, 11.257], [-4.674, 0.532, 11.316], [-6.273, 3.77, 12.952], [-1.54, 0.712, 13.102], [-7.854, 1.075, 13.441], [-3.109, 3.276, 13.517], [-4.606, 1.054, 13.866], [-9.259, 3.322, 14.072], [-4.709, 3.512, 15.594], [-6.922, 2.28, 15.597], [-6.952, 4.727, 15.586], [-2.288, 2.157, 15.62], [-0.015, 0.915, 15.657], [-2.3, 4.704, 15.668], [-4.647, 0.996, 17.236], [-9.284, 3.437, 17.26], [-3.122, 3.46, 17.782], [-7.769, 0.982, 17.784], [-1.59, 0.97, 18.361], [-6.24, 3.473, 18.322], [-3.932, 2.197, 19.971], [-8.596, 4.682, 19.964], [-6.197, 0.98, 19.966], [-1.536, 3.46, 19.985], [-3.935, 4.733, 19.967], [-8.588, 2.243, 19.972], [-1.578, 0.98, 21.608], [-6.241, 3.467, 21.603], [-3.11, 3.467, 22.155], [-7.764, 0.98, 22.146], [-4.634, 0.981, 22.698], [-9.295, 3.467, 22.692], [-2.278, 2.196, 24.336], [-6.943, 4.685, 24.329], [-0.02, 0.974, 24.315], [-4.677, 3.468, 24.334], [-2.286, 4.73, 24.328], [-6.939, 2.248, 24.333], [-4.635, 0.984, 25.979], [-9.285, 3.455, 25.94], [-3.107, 3.464, 26.517], [-7.755, 0.971, 26.519], [-1.594, 0.946, 27.042], [-6.23, 3.479, 27.064]]}}], "notes_on_the_results": {"notes": ["the search could add or remove atoms at the chemical potentials given, as if from a reservoir, and the interface energy includes what that gained; had the two crystals been their only source, with pure elements left over, the same cells would give 2.70 J/m², or less if those elements reacted in turn"]}, "run_times": ["structure search with the learned potential PET-MAD (162 atoms): 788 s on 16 vCPUs (AMD EPYC).", "r²SCAN relaxation in our DFT code (162 atoms): 321 s on 16 vCPUs (Intel Xeon).", "r²SCAN single point in our DFT code (162 atoms): 1,587 s on 16 vCPUs (Intel Xeon)."]}